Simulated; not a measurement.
{"formula": "V2Te3", "space_group": "C2/m", "property": "altermagnetism and spin splitting", "method": {"name": "r²SCAN+rVV10", "program": "dft", "known_error": "Its classing of a given order agreed with a second analysis for all 137 antiferromagnets in our tests, so it is as sure as the calculated order and structure."}, "notes": ["These values belong to the calculated collinear order, which may well not be the real one, and another order would have others.", "In the calculated order, spins are opposed in all of the V1–V2 pairs at 3.19 Å and in all of the V1–V1 pairs at 3.72 Å. An element's sites are numbered as they come in the structure. The real crystal's pattern can be another.", "The values leave out spin–orbit coupling.", "The remaining notes are on the crystal's structure and ground state.", "r²SCAN+rVV10 can give a metal moments that are too large, or that the real one lacks, and can choose the wrong order.", "r²SCAN's large moments on V made several metals' volumes over 5% too large in our tests."], "caution": "The crystal's structure or ground state is in some doubt; see the notes after the results.", "values": {"is_altermagnet": false, "largest_spin_moment_within_a_sphere_μB": 2.19}, "structure": {"cell": {"a": 13.894, "b": 4.109, "c": 10.223, "beta": 123.62}, "sites": [["V", "4i", 0.1283, 0, 0.3449], ["V", "4i", 0.2476, 0, 0.1537], ["Te", "4i", 0.1134, 0, 0.8292], ["Te", "4i", 0.3663, 0, 0.4752], ["Te", "4i", 0.3878, 0, 0.8521]], "relaxed_in": "r²SCAN+rVV10", "starting_structure": "a calculated one from the Alexandria database"}, "ground_state": {"method": "r²SCAN+rVV10", "program": "dft", "energy_above_hull_meV_per_atom": 36, "magnetic_order": "antiferromagnetic"}, "notes_on_the_results": {"notes": ["It isn't an altermagnet, since an inversion takes one spin's atoms to the other's, which makes the two spins' bands the same at every k-point. None of the orders that were searched is one.", "The remaining notes are on the crystal's structure and ground state.", "The crystal's relaxation moved far from the starting structure.", "The crystal's strongest bonds, judged by their lengths, formed layers before its relaxation, and now form a three-dimensional network.", "Another structure of this formula, one built by analogy in space group P-1, lies 31 meV per atom below the crystal."]}}